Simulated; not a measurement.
{"series": "W(C6H6)2* → W(C6H6)* + C6H6* (C6H6 is benzene, C6H6), on the clean faces of conductors", "what_changes": "the face", "about": "These values are gathered from the members' own records, and the series may have further members that aren't given here. A pair of members is compared in the methods that have both. The methods disagree on it if two put it in opposite orders, each by more than any stated margin, and it's otherwise too close to tell if one is within that margin. Signs are counted likewise. A percentage is null where the mean size is within the margin. Agreement between methods doesn't show that they're right.", "quantities": [{"quantity": "the reaction's energy, in eV", "methods_and_checks": ["Plane-wave PAW DFT. rev-vdW-DF2 made the structures and vibrations, from starts that learned potentials proposed, and r²SCAN+rVV10, optB88-vdW and RPBE are single points on those structures. optB88-vdW is close kin to rev-vdW-DF2, so their agreement shows little, and RPBE has no dispersion, so it binds large fragments too weakly. A star marks what is adsorbed. Each fragment is alone in its cell on a clean face, where a film that grows is crowded and rough. Energies are electronic, with no zero-point energy unless they say so. Against 9 binding energies of H, O and small molecules on Ru, Rh and Ir, derived from measurements, the mean absolute error was 0.33 eV (29% of the mean size) in rev-vdW-DF2, 0.49 (43%) in r²SCAN+rVV10, 0.33 (29%) in optB88-vdW and 0.29 (25%) in RPBE. In rev-vdW-DF2, all of them were too strong. RPBE's error is mostly that of NH₃ and two alkanes, which it binds too weakly or not at all. In rev-vdW-DF2, 7 differences between them of over 0.2 eV (0.61 on average) were 25% off, and 100% had the right sign. So rev-vdW-DF2 missed our pass mark (0.2 eV and 25%, with differences under 50% off and 85% right in sign). Trends between faces are barely tested. No measured case had a halogen, a precursor or a large ligand, or was on Mo or a compound. In all 26 whole reactions that were checked against tabulated enthalpies (of metal halides, carbonyls and RuO₄), all four methods put the way from the gaseous precursor to the film too far uphill, by a mean 1.6 to 1.9 eV a molecule (47% to 57% of the mean size). Their spread doesn't show this error, and how it's shared among the steps is unknown."], "members": [{"member": "W(110)", "note": "W(C6H6)2* is taken as it lands from the gas, with no full bond from its W to the slab. A form with one may be much lower, and may be the one in which it lands on another face. W(C6H6)* has a ring that lies on the slab, and holds its W by only one carbon, so it's well on the way to splitting.", "rev-vdW-DF2": -4.34, "r²SCAN+rVV10": -4.84, "optB88-vdW": -4.17, "RPBE": -3.4}, {"member": "tetragonal WSi₂(112)", "note": "W(C6H6)2* is taken as it lands from the gas, with no full bond from its W to the slab. A form with one may be much lower, and may be the one in which it lands on another face.", "rev-vdW-DF2": -3.55, "r²SCAN+rVV10": -3.83, "optB88-vdW": -3.41, "RPBE": -3.16}]}, {"quantity": "the barrier, as the rise from the reactants to the highest of them, the top and the products, in eV"}]}